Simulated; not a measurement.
{"material": "amorphous Zr₀.₈La₀.₂O₁.₉ on GaN", "family": "amorphous insulators on GaN and silicon carbide", "design": {"channel": "GaN", "host": "Zr", "guest": "La", "share": 0.2, "nitrogen": 0}, "what": "one periodic stack of amorphous Zr₀.₈La₀.₂O₁.₉ and GaN(0001), with two interfaces", "formula": "Ga120La8Zr32H18N120O85", "method": "Quenched from the melt with the learned potential PET-MAD, and partly relaxed in r²SCAN with the channel's inner planes held. The barriers use this stack's line-up, HSE06 edges for the channel, and dielectric-dependent PBE0 edges for the vibrating glass. The channel is two mirrored halves, whose backs are capped with hydrogen and face each other across a gap.", "check_against_measurements": {"summary": "Barriers for holes were compared with 18 photoemission values from three groups, mostly of simple oxides on GaN. A change of insulator within one group's values was 0.63 eV off, against 1.03 eV for predicting no change, but among the metal oxides alone it was hardly better than predicting no change. Barriers for electrons failed the same check (1.6 eV off, no better than no change), and oxynitrides, the interface's own dipole and the other properties are unchecked.", "properties": {"barrier for holes": {"bar": "missed, with an error in a change of 0.63 eV, where 0.5 was allowed and predicting no change gives 1.03", "least_change_taken_as_resolved": "0.65 eV"}}, "failed": {"barrier for electrons": "an error in a change of 1.63 eV, against a bar of 0.50 and 1.60 for predicting no change"}}, "known_limit": "Against 12 measured cases on GaN and SiC, ten of this method's conduction edges were within about 0.8 eV, as often high as low. MgO's was about 3 eV too low, and that of an oxide of Al and Ti 1.5 eV too high. So a change in the barrier for electrons between insulators was no better than predicting none.", "caveats": ["By our own rule, a cell is partly crystallised if its cations' strongest Bragg peak is over half a perfect crystal's. Glassy ones have 0.15 to 0.4 of it, and some lie between.", "The hybrid's gaps of these glasses can miss those of real films by about 2 eV either way. Silica's is 9.9 eV against a measured 8.9 (Afanas'ev and Stesmans, 2000), and MgO's barriers on GaN are 2.3 eV for holes and 0.1 for electrons, against a measured 1.2 and 2.8 (Supardan and colleagues, 2019)."], "against_photoemission": "This very pair wasn't compared. In the check's ZrO₂ on GaN, the insulator's conduction edge over the channel's valence edge is 0.32 eV below one group's measured value, and the barrier for holes is 0.75 eV above one group's measured value. This design may miss by another amount.", "quench_ps": 13.8, "partly_crystallised": false, "strongest_bragg_peak_of_the_cations": 0.25, "barriers_ev": {"electrons": 1.263, "holes": 1.29}, "r2scan_gap_at_one_k_point_ev": 2.226, "largest_force_left_ev_angstrom": 0.066, "structure_from_learned_potential": {"lattice_angstrom": [[9.567, 5.524, 0.0], [-9.567, 5.524, 0.0], [0.0, 0.0, 47.299]], "sites_fractional": [["Ga", 0.0038, 0.502, 0.5937], ["Ga", 0.1691, 0.8371, 0.5938], ["Ga", 0.0025, 0.0048, 0.5924], ["Ga", 0.1691, 0.3391, 0.593], ["Ga", 0.3348, 0.6679, 0.5957], ["Ga", 0.3361, 0.1722, 0.5916], ["Ga", 0.5028, 0.5048, 0.5951], ["Ga", 0.6688, 0.8334, 0.5919], ["Ga", 0.5072, 0.9985, 0.593], ["Ga", 0.6665, 0.3307, 0.5946], ["Ga", 0.8321, 0.6675, 0.5931], ["Ga", 0.8358, 0.1717, 0.5903], ["N", 0.1691, 0.6693, 0.5805], ["N", 0.3371, 0.0028, 0.5804], ["N", 0.1682, 0.1713, 0.5791], ["N", 0.3368, 0.5029, 0.5804], ["N", 0.5, 0.8283, 0.5796], ["N", 0.505, 0.3395, 0.5805], ["N", 0.6681, 0.6667, 0.5792], ["N", 0.8346, 0.0024, 0.579], ["N", 0.6682, 0.1687, 0.5785], ["N", 0.8348, 0.5004, 0.581], ["N", 0.0001, 0.8358, 0.5802], ["N", 0.0043, 0.3389, 0.579], ["Ga", 0.1674, 0.6669, 0.539], ["Ga", 0.3339, 1.0, 0.5387], ["Ga", 0.1668, 0.1676, 0.538], ["Ga", 0.3344, 0.501, 0.539], ["Ga", 0.4993, 0.8319, 0.5385], ["Ga", 0.5015, 0.3351, 0.5388], ["Ga", 0.6665, 0.6661, 0.5382], ["Ga", 0.8334, 1.0, 0.5379], ["Ga", 0.6663, 0.167, 0.5379], ["Ga", 0.8334, 0.4996, 0.539], ["Ga", 0.0, 0.8334, 0.5386], ["Ga", 0.0012, 0.3347, 0.5379], ["N", 0.0, 0.5, 0.5247], ["N", 0.1667, 0.8333, 0.5247], ["N", 0.0, 0.0, 0.5247], ["N", 0.1667, 0.3333, 0.5247], ["N", 0.3333, 0.6667, 0.5247], ["N", 0.3333, 0.1667, 0.5247], ["N", 0.5, 0.5, 0.5247], ["N", 0.6667, 0.8333, 0.5247], ["N", 0.5, 0.0, 0.5247], ["N", 0.6667, 0.3333, 0.5247], ["N", 0.8333, 0.6667, 0.5247], ["N", 0.8333, 0.1667, 0.5247], ["Ga", 0.0, 0.5, 0.4834], ["Ga", 0.1667, 0.8333, 0.4834], ["Ga", 0.0, 0.0, 0.4834], ["Ga", 0.1667, 0.3333, 0.4834], ["Ga", 0.3333, 0.6667, 0.4834], ["Ga", 0.3333, 0.1667, 0.4834], ["Ga", 0.5, 0.5, 0.4834], ["Ga", 0.6667, 0.8333, 0.4834], ["Ga", 0.5, 0.0, 0.4834], ["Ga", 0.6667, 0.3333, 0.4834], ["Ga", 0.8333, 0.6667, 0.4834], ["Ga", 0.8333, 0.1667, 0.4834], ["N", 0.1667, 0.6667, 0.4698], ["N", 0.3333, 1.0, 0.4698], ["N", 0.1667, 0.1667, 0.4698], ["N", 0.3333, 0.5, 0.4698], ["N", 0.5, 0.8333, 0.4698], ["N", 0.5, 0.3333, 0.4698], ["N", 0.6667, 0.6667, 0.4698], ["N", 0.8333, 1.0, 0.4698], ["N", 0.6667, 0.1667, 0.4698], ["N", 0.8333, 0.5, 0.4698], ["N", 0.0, 0.8333, 0.4698], ["N", 1.0, 0.3333, 0.4698], ["Ga", 0.1667, 0.6667, 0.4285], ["Ga", 0.3333, 1.0, 0.4285], ["Ga", 0.1667, 0.1667, 0.4285], ["Ga", 0.3333, 0.5, 0.4285], ["Ga", 0.5, 0.8333, 0.4285], ["Ga", 0.5, 0.3333, 0.4285], ["Ga", 0.6667, 0.6667, 0.4285], ["Ga", 0.8333, 1.0, 0.4285], ["Ga", 0.6667, 0.1667, 0.4285], ["Ga", 0.8333, 0.5, 0.4285], ["Ga", 0.0, 0.8333, 0.4285], ["Ga", 1.0, 0.3333, 0.4285], ["N", 0.0, 0.5, 0.4149], ["N", 0.1667, 0.8333, 0.4149], ["N", 0.0, 0.0, 0.4149], ["N", 0.1667, 0.3333, 0.4149], ["N", 0.3333, 0.6667, 0.4149], ["N", 0.3333, 0.1667, 0.4149], ["N", 0.5, 0.5, 0.4149], ["N", 0.6667, 0.8333, 0.4149], ["N", 0.5, 0.0, 0.4149], ["N", 0.6667, 0.3333, 0.4149], ["N", 0.8333, 0.6667, 0.4149], ["N", 0.8333, 0.1667, 0.4149], ["Ga", 0.0, 0.5, 0.3736], ["Ga", 0.1667, 0.8333, 0.3736], ["Ga", 0.0, 0.0, 0.3736], ["Ga", 0.1667, 0.3333, 0.3736], ["Ga", 0.3333, 0.6667, 0.3736], ["Ga", 0.3333, 0.1667, 0.3736], ["Ga", 0.5, 0.5, 0.3736], ["Ga", 0.6667, 0.8333, 0.3736], ["Ga", 0.5, 0.0, 0.3736], ["Ga", 0.6667, 0.3333, 0.3736], ["Ga", 0.8333, 0.6667, 0.3736], ["Ga", 0.8333, 0.1667, 0.3736], ["N", 0.1667, 0.6667, 0.36], ["N", 0.3333, 1.0, 0.36], ["N", 0.1667, 0.1667, 0.36], ["N", 0.3333, 0.5, 0.36], ["N", 0.5, 0.8333, 0.36], ["N", 0.5, 0.3333, 0.36], ["N", 0.6667, 0.6667, 0.36], ["N", 0.8333, 1.0, 0.36], ["N", 0.6667, 0.1667, 0.36], ["N", 0.8333, 0.5, 0.36], ["N", 0.0, 0.8333, 0.36], ["N", 1.0, 0.3333, 0.36], ["H", 0.3333, 1.0, 0.3385], ["H", 0.1667, 0.1667, 0.3385], ["H", 0.3333, 0.5, 0.3385], ["H", 0.5, 0.8333, 0.3385], ["H", 0.6667, 0.6667, 0.3385], ["H", 0.6667, 0.1667, 0.3385], ["H", 0.8333, 0.5, 0.3385], ["H", 0.0, 0.8333, 0.3385], ["H", 1.0, 0.3333, 0.3385], ["Ga", 0.0061, 0.4991, 0.9998], ["Ga", 0.1767, 0.8345, 0.0001], ["Ga", 0.9965, 0.9904, 0.9991], ["Ga", 0.1684, 0.327, 0.0078], ["Ga", 0.3302, 0.6599, 0.9982], ["Ga", 0.3379, 0.1649, 0.9972], ["Ga", 0.5101, 0.5039, 0.9981], ["Ga", 0.6573, 0.8391, 0.0019], ["Ga", 0.5146, 0.9888, 0.0003], ["Ga", 0.6695, 0.3336, 0.9986], ["Ga", 0.8397, 0.6657, 0.0012], ["Ga", 0.8382, 0.1649, 0.0004], ["N", 0.1684, 0.6641, 0.0134], ["N", 0.3472, 0.0024, 0.0117], ["N", 0.1661, 0.1578, 0.0131], ["N", 0.3376, 0.4956, 0.0125], ["N", 0.4864, 0.8167, 0.0169], ["N", 0.5027, 0.3335, 0.0121], ["N", 0.673, 0.6744, 0.0129], ["N", 0.8343, 0.9978, 0.0138], ["N", 0.6708, 0.1666, 0.0128], ["N", 0.8369, 0.4958, 0.0138], ["N", 0.0077, 0.8323, 0.0142], ["N", 0.0034, 0.3315, 0.015], ["Ga", 0.1673, 0.6666, 0.0546], ["Ga", 0.3356, 0.0005, 0.0539], ["Ga", 0.1666, 0.163, 0.0553], ["Ga", 0.3364, 0.5024, 0.055], ["Ga", 0.498, 0.8315, 0.0565], ["Ga", 0.5005, 0.3333, 0.0538], ["Ga", 0.6677, 0.668, 0.0545], ["Ga", 0.8339, 0.9998, 0.055], ["Ga", 0.6668, 0.1671, 0.0544], ["Ga", 0.8337, 0.499, 0.0548], ["Ga", 0.0011, 0.833, 0.0549], ["Ga", 0.9986, 0.3333, 0.0561], ["N", 0.0, 0.5, 0.0684], ["N", 0.1667, 0.8333, 0.0684], ["N", 0.0, 0.0, 0.0684], ["N", 0.1667, 0.3333, 0.0684], ["N", 0.3333, 0.6667, 0.0684], ["N", 0.3333, 0.1667, 0.0684], ["N", 0.5, 0.5, 0.0684], ["N", 0.6667, 0.8333, 0.0684], ["N", 0.5, 0.0, 0.0684], ["N", 0.6667, 0.3333, 0.0684], ["N", 0.8333, 0.6667, 0.0684], ["N", 0.8333, 0.1667, 0.0684], ["Ga", 0.0, 0.5, 0.1098], ["Ga", 0.1667, 0.8333, 0.1098], ["Ga", 0.0, 0.0, 0.1098], ["Ga", 0.1667, 0.3333, 0.1098], ["Ga", 0.3333, 0.6667, 0.1098], ["Ga", 0.3333, 0.1667, 0.1098], ["Ga", 0.5, 0.5, 0.1098], ["Ga", 0.6667, 0.8333, 0.1098], ["Ga", 0.5, 0.0, 0.1098], ["Ga", 0.6667, 0.3333, 0.1098], ["Ga", 0.8333, 0.6667, 0.1098], ["Ga", 0.8333, 0.1667, 0.1098], ["N", 0.1667, 0.6667, 0.1234], ["N", 0.3333, 1.0, 0.1234], ["N", 0.1667, 0.1667, 0.1234], ["N", 0.3333, 0.5, 0.1234], ["N", 0.5, 0.8333, 0.1234], ["N", 0.5, 0.3333, 0.1234], ["N", 0.6667, 0.6667, 0.1234], ["N", 0.8333, 1.0, 0.1234], ["N", 0.6667, 0.1667, 0.1234], ["N", 0.8333, 0.5, 0.1234], ["N", 0.0, 0.8333, 0.1234], ["N", 1.0, 0.3333, 0.1234], ["Ga", 0.1667, 0.6667, 0.1647], ["Ga", 0.3333, 1.0, 0.1647], ["Ga", 0.1667, 0.1667, 0.1647], ["Ga", 0.3333, 0.5, 0.1647], ["Ga", 0.5, 0.8333, 0.1647], ["Ga", 0.5, 0.3333, 0.1647], ["Ga", 0.6667, 0.6667, 0.1647], ["Ga", 0.8333, 1.0, 0.1647], ["Ga", 0.6667, 0.1667, 0.1647], ["Ga", 0.8333, 0.5, 0.1647], ["Ga", 0.0, 0.8333, 0.1647], ["Ga", 1.0, 0.3333, 0.1647], ["N", 0.0, 0.5, 0.1783], ["N", 0.1667, 0.8333, 0.1783], ["N", 0.0, 0.0, 0.1783], ["N", 0.1667, 0.3333, 0.1783], ["N", 0.3333, 0.6667, 0.1783], ["N", 0.3333, 0.1667, 0.1783], ["N", 0.5, 0.5, 0.1783], ["N", 0.6667, 0.8333, 0.1783], ["N", 0.5, 0.0, 0.1783], ["N", 0.6667, 0.3333, 0.1783], ["N", 0.8333, 0.6667, 0.1783], ["N", 0.8333, 0.1667, 0.1783], ["Ga", 0.0, 0.5, 0.2196], ["Ga", 0.1667, 0.8333, 0.2196], ["Ga", 0.0, 0.0, 0.2196], ["Ga", 0.1667, 0.3333, 0.2196], ["Ga", 0.3333, 0.6667, 0.2196], ["Ga", 0.3333, 0.1667, 0.2196], ["Ga", 0.5, 0.5, 0.2196], ["Ga", 0.6667, 0.8333, 0.2196], ["Ga", 0.5, 0.0, 0.2196], ["Ga", 0.6667, 0.3333, 0.2196], ["Ga", 0.8333, 0.6667, 0.2196], ["Ga", 0.8333, 0.1667, 0.2196], ["N", 0.1667, 0.6667, 0.2332], ["N", 0.3333, 1.0, 0.2332], ["N", 0.1667, 0.1667, 0.2332], ["N", 0.3333, 0.5, 0.2332], ["N", 0.5, 0.8333, 0.2332], ["N", 0.5, 0.3333, 0.2332], ["N", 0.6667, 0.6667, 0.2332], ["N", 0.8333, 1.0, 0.2332], ["N", 0.6667, 0.1667, 0.2332], ["N", 0.8333, 0.5, 0.2332], ["N", 0.0, 0.8333, 0.2332], ["N", 1.0, 0.3333, 0.2332], ["H", 0.3333, 1.0, 0.2547], ["H", 0.1667, 0.1667, 0.2547], ["H", 0.3333, 0.5, 0.2547], ["H", 0.5, 0.8333, 0.2547], ["H", 0.6667, 0.6667, 0.2547], ["H", 0.6667, 0.1667, 0.2547], ["H", 0.8333, 0.5, 0.2547], ["H", 0.0, 0.8333, 0.2547], ["H", 1.0, 0.3333, 0.2547], ["O", 0.1035, 0.9738, 0.9095], ["O", 0.1483, 0.8269, 0.6325], ["O", 0.8938, 0.0286, 0.892], ["O", 0.3046, 0.5936, 0.9021], ["O", 0.9379, 0.7647, 0.6863], ["Zr", 0.6582, 0.9712, 0.7088], ["O", 0.3723, 0.3196, 0.8017], ["O", 0.5367, 0.2167, 0.697], ["O", 0.3681, 0.8266, 0.8613], ["Zr", 0.0861, 0.3805, 0.8226], ["Zr", 0.8525, 0.3369, 0.9396], ["Zr", 0.0351, 0.2499, 0.7143], ["O", 0.6521, 0.106, 0.7931], ["O", 0.8394, 0.128, 0.8411], ["Zr", 0.1907, 0.5434, 0.7546], ["O", 0.8979, 0.6737, 0.862], ["Zr", 0.7638, 0.6325, 0.8274], ["La", 0.8857, 0.5593, 0.7237], ["Zr", 0.5113, 0.2066, 0.7361], ["O", 0.2505, 0.359, 0.6869], ["O", 0.1849, 0.3529, 0.7449], ["Zr", 0.2805, 0.1533, 0.9189], ["O", 0.5521, 0.1337, 0.8459], ["O", 0.8017, 0.8492, 0.8466], ["O", 0.0054, 0.3535, 0.6817], ["O", 0.105, 0.6726, 0.7454], ["O", 0.5973, 0.069, 0.7418], ["Zr", 0.2007, 0.4776, 0.9333], ["O", 0.5493, 0.4339, 0.9044], ["Zr", 0.1761, 0.8797, 0.7672], ["O", 0.8473, 0.1185, 0.7326], ["O", 0.094, 0.1007, 0.7351], ["O", 0.0091, 0.0397, 0.6316], ["O", 0.569, 0.578, 0.8392], ["O", 0.6372, 0.8377, 0.7444], ["Zr", 0.9977, 0.6764, 0.6546], ["O", 0.0817, 0.9985, 0.8483], ["O", 0.0881, 0.7128, 0.9087], ["O", 0.411, 0.3249, 0.74], ["O", 0.8435, 0.3436, 0.8631], ["O", 0.7257, 0.436, 0.8231], ["O", 0.8429, 0.486, 0.6794], ["Zr", 0.6937, 0.5436, 0.9335], ["O", 0.3432, 0.0853, 0.7653], ["Zr", 0.6709, 0.6697, 0.6584], ["La", 0.7627, 0.9641, 0.9348], ["Zr", 0.5514, 0.9083, 0.7743], ["O", 0.7441, 0.1216, 0.6785], ["O", 0.7094, 0.8377, 0.6307], ["O", 0.3095, 0.6412, 0.6343], ["O", 0.7889, 0.9518, 0.789], ["O", 0.2407, 0.3262, 0.9206], ["Zr", 0.7868, 0.7985, 0.7663], ["O", 0.5253, 0.5426, 0.6339], ["O", 0.9025, 0.7965, 0.8016], ["O", 0.4818, 0.7865, 0.8098], ["Zr", 0.0616, 0.9538, 0.7055], ["Zr", 0.2301, 0.2084, 0.7683], ["O", 0.0174, 0.4046, 0.9082], ["O", 0.7632, 0.1759, 0.9105], ["O", 0.2935, 0.5951, 0.712], ["O", 0.7189, 0.8622, 0.6836], ["Zr", 0.9389, 0.8754, 0.8786], ["O", 0.3062, 0.5175, 0.8297], ["O", 0.6661, 0.3011, 0.6333], ["O", 0.5754, 0.5726, 0.697], ["Zr", 0.7375, 0.2603, 0.8257], ["Zr", 0.802, 0.235, 0.7604], ["La", 0.5936, 0.2542, 0.8896], ["Zr", 0.925, 0.2195, 0.8802], ["O", 0.188, 0.8423, 0.9613], ["O", 0.8229, 0.7491, 0.9148], ["O", 0.311, 0.1705, 0.9597], ["O", 0.5598, 0.541, 0.9611], ["O", 0.8545, 0.1863, 0.6294], ["O", 0.6567, 0.6165, 0.7847], ["O", 0.4624, 0.9072, 0.6941], ["Zr", 0.0204, 0.8138, 0.9405], ["O", 0.6051, 0.9312, 0.9715], ["O", 0.1645, 0.5538, 0.7946], ["O", 0.2197, 0.0621, 0.6793], ["O", 0.5783, 0.8763, 0.9016], ["O", 0.6936, 0.3546, 0.9592], ["O", 0.9812, 0.3944, 0.7394], ["Zr", 0.9572, 0.0049, 0.8163], ["O", 0.9039, 0.3302, 0.7976], ["O", 0.9623, 0.9458, 0.9615], ["O", 0.9507, 0.8096, 0.7442], ["O", 0.2387, 0.8537, 0.8068], ["La", 0.3568, 0.8296, 0.9151], ["O", 0.0001, 0.4957, 0.6347], ["Zr", 0.4004, 0.4792, 0.7185], ["O", 0.3511, 0.217, 0.874], ["La", 0.3176, 0.0938, 0.8316], ["O", 0.7099, 0.3479, 0.7495], ["O", 0.1126, 0.3134, 0.8609], ["O", 0.3961, 0.5631, 0.7621], ["La", 0.369, 0.4452, 0.8754], ["O", 0.0309, 0.471, 0.9618], ["O", 0.1403, 0.664, 0.682], ["Zr", 0.2827, 0.7825, 0.712], ["Zr", 0.9778, 0.5588, 0.8816], ["O", 0.4139, 0.0755, 0.9144], ["O", 0.5274, 0.9867, 0.6302], ["O", 0.3222, 0.6409, 0.9596], ["Zr", 0.1901, 0.5058, 0.6618], ["O", 0.8681, 0.65, 0.963], ["O", 0.3566, 0.8137, 0.7559], ["O", 0.0978, 0.565, 0.848], ["O", 0.8629, 0.1822, 0.962], ["La", 0.617, 0.9082, 0.8548], ["Zr", 0.1829, 0.1907, 0.6544], ["Zr", 0.4529, 0.5272, 0.8013], ["O", 0.8229, 0.6587, 0.6334], ["La", 0.4369, 0.0768, 0.6575], ["O", 0.1705, 0.3503, 0.6329], ["Zr", 0.8207, 0.3178, 0.6577], ["Zr", 0.2764, 0.7143, 0.8277], ["O", 0.1245, 0.0186, 0.7902], ["Zr", 0.8297, 0.0197, 0.6521], ["O", 0.2162, 0.9189, 0.7228], ["O", 0.0864, 0.2201, 0.8009], ["O", 0.8096, 0.4637, 0.9109], ["O", 0.3302, 0.1894, 0.6305], ["O", 0.9943, 0.0897, 0.6836]]}, "structure_after_r2scan": {"lattice_angstrom": [[9.567, 5.524, 0.0], [-9.567, 5.524, 0.0], [0.0, 0.0, 47.299]], "sites_fractional": [["Ga", 0.0012, 0.5019, 0.5935], ["Ga", 0.1673, 0.8371, 0.5934], ["Ga", 0.0001, 0.0051, 0.5924], ["Ga", 0.1673, 0.3393, 0.5932], ["Ga", 0.3324, 0.6676, 0.5959], ["Ga", 0.3337, 0.1728, 0.5916], ["Ga", 0.5026, 0.5058, 0.5956], ["Ga", 0.6676, 0.8329, 0.5919], ["Ga", 0.5055, 0.9986, 0.5929], ["Ga", 0.6643, 0.3305, 0.5941], ["Ga", 0.8299, 0.6667, 0.5921], ["Ga", 0.8342, 0.1724, 0.5902], ["N", 0.1673, 0.6692, 0.5803], ["N", 0.3357, 0.0037, 0.5804], ["N", 0.1662, 0.1717, 0.5791], ["N", 0.3359, 0.5032, 0.5807], ["N", 0.4986, 0.8282, 0.5797], ["N", 0.5028, 0.3397, 0.5804], ["N", 0.6662, 0.667, 0.5788], ["N", 0.8328, 0.0029, 0.5789], ["N", 0.6664, 0.1683, 0.5783], ["N", 0.8329, 0.4994, 0.5803], ["N", 0.9987, 0.8365, 0.5799], ["N", 0.003, 0.3392, 0.5789], ["Ga", 0.1672, 0.6668, 0.5389], ["Ga", 0.3338, 0.0003, 0.5387], ["Ga", 0.1665, 0.1677, 0.5381], ["Ga", 0.3345, 0.501, 0.5392], ["Ga", 0.4991, 0.8318, 0.5386], ["Ga", 0.5012, 0.3354, 0.5389], ["Ga", 0.666, 0.6661, 0.5381], ["Ga", 0.8331, 0.0, 0.5379], ["Ga", 0.6661, 0.167, 0.5378], ["Ga", 0.8332, 0.4993, 0.5388], ["Ga", 0.9999, 0.8338, 0.5385], ["Ga", 0.0012, 0.3348, 0.538], ["N", 0.0, 0.5, 0.5247], ["N", 0.1667, 0.8333, 0.5247], ["N", 0.0, 0.0, 0.5247], ["N", 0.1667, 0.3333, 0.5247], ["N", 0.3333, 0.6667, 0.5247], ["N", 0.3333, 0.1667, 0.5247], ["N", 0.5, 0.5, 0.5247], ["N", 0.6667, 0.8333, 0.5247], ["N", 0.5, 0.0, 0.5247], ["N", 0.6667, 0.3333, 0.5247], ["N", 0.8333, 0.6667, 0.5247], ["N", 0.8333, 0.1667, 0.5247], ["Ga", 0.0, 0.5, 0.4834], ["Ga", 0.1667, 0.8333, 0.4834], ["Ga", 0.0, 0.0, 0.4834], ["Ga", 0.1667, 0.3333, 0.4834], ["Ga", 0.3333, 0.6667, 0.4834], ["Ga", 0.3333, 0.1667, 0.4834], ["Ga", 0.5, 0.5, 0.4834], ["Ga", 0.6667, 0.8333, 0.4834], ["Ga", 0.5, 0.0, 0.4834], ["Ga", 0.6667, 0.3333, 0.4834], ["Ga", 0.8333, 0.6667, 0.4834], ["Ga", 0.8333, 0.1667, 0.4834], ["N", 0.1667, 0.6667, 0.4698], ["N", 0.3333, 1.0, 0.4698], ["N", 0.1667, 0.1667, 0.4698], ["N", 0.3333, 0.5, 0.4698], ["N", 0.5, 0.8333, 0.4698], ["N", 0.5, 0.3333, 0.4698], ["N", 0.6667, 0.6667, 0.4698], ["N", 0.8333, 1.0, 0.4698], ["N", 0.6667, 0.1667, 0.4698], ["N", 0.8333, 0.5, 0.4698], ["N", 0.0, 0.8333, 0.4698], ["N", 1.0, 0.3333, 0.4698], ["Ga", 0.1667, 0.6667, 0.4285], ["Ga", 0.3333, 1.0, 0.4285], ["Ga", 0.1667, 0.1667, 0.4285], ["Ga", 0.3333, 0.5, 0.4285], ["Ga", 0.5, 0.8333, 0.4285], ["Ga", 0.5, 0.3333, 0.4285], ["Ga", 0.6667, 0.6667, 0.4285], ["Ga", 0.8333, 1.0, 0.4285], ["Ga", 0.6667, 0.1667, 0.4285], ["Ga", 0.8333, 0.5, 0.4285], ["Ga", 0.0, 0.8333, 0.4285], ["Ga", 1.0, 0.3333, 0.4285], ["N", 0.0, 0.5, 0.4149], ["N", 0.1667, 0.8333, 0.4149], ["N", 0.0, 0.0, 0.4149], ["N", 0.1667, 0.3333, 0.4149], ["N", 0.3333, 0.6667, 0.4149], ["N", 0.3333, 0.1667, 0.4149], ["N", 0.5, 0.5, 0.4149], ["N", 0.6667, 0.8333, 0.4149], ["N", 0.5, 0.0, 0.4149], ["N", 0.6667, 0.3333, 0.4149], ["N", 0.8333, 0.6667, 0.4149], ["N", 0.8333, 0.1667, 0.4149], ["Ga", 0.0, 0.5, 0.3736], ["Ga", 0.1667, 0.8333, 0.3736], ["Ga", 0.0, 0.0, 0.3736], ["Ga", 0.1667, 0.3333, 0.3736], ["Ga", 0.3333, 0.6667, 0.3736], ["Ga", 0.3333, 0.1667, 0.3736], ["Ga", 0.5, 0.5, 0.3736], ["Ga", 0.6667, 0.8333, 0.3736], ["Ga", 0.5, 0.0, 0.3736], ["Ga", 0.6667, 0.3333, 0.3736], ["Ga", 0.8333, 0.6667, 0.3736], ["Ga", 0.8333, 0.1667, 0.3736], ["N", 0.1667, 0.6667, 0.36], ["N", 0.3333, 1.0, 0.36], ["N", 0.1667, 0.1667, 0.36], ["N", 0.3333, 0.5, 0.36], ["N", 0.5, 0.8333, 0.36], ["N", 0.5, 0.3333, 0.36], ["N", 0.6667, 0.6667, 0.36], ["N", 0.8333, 1.0, 0.36], ["N", 0.6667, 0.1667, 0.36], ["N", 0.8333, 0.5, 0.36], ["N", 0.0, 0.8333, 0.36], ["N", 1.0, 0.3333, 0.36], ["H", 0.3333, 1.0, 0.3385], ["H", 0.1667, 0.1667, 0.3385], ["H", 0.3333, 0.5, 0.3385], ["H", 0.5, 0.8333, 0.3385], ["H", 0.6667, 0.6667, 0.3385], ["H", 0.6667, 0.1667, 0.3385], ["H", 0.8333, 0.5, 0.3385], ["H", 0.0, 0.8333, 0.3385], ["H", 1.0, 0.3333, 0.3385], ["Ga", 0.0027, 0.4999, 0.9998], ["Ga", 0.1733, 0.8348, 0.9995], ["Ga", 0.9928, 0.9908, 0.999], ["Ga", 0.1664, 0.3273, 0.0075], ["Ga", 0.3272, 0.6603, 0.998], ["Ga", 0.3339, 0.1654, 0.9971], ["Ga", 0.5068, 0.5043, 0.9982], ["Ga", 0.6545, 0.8386, 0.0018], ["Ga", 0.5118, 0.9889, 0.0001], ["Ga", 0.6651, 0.3332, 0.9988], ["Ga", 0.8365, 0.6658, 0.0009], ["Ga", 0.8357, 0.1661, 0.0001], ["N", 0.1658, 0.6651, 0.0133], ["N", 0.3443, 0.0025, 0.0114], ["N", 0.1629, 0.1577, 0.0132], ["N", 0.3351, 0.4966, 0.0126], ["N", 0.4843, 0.817, 0.0169], ["N", 0.499, 0.3336, 0.0123], ["N", 0.6709, 0.6745, 0.013], ["N", 0.8311, 0.9986, 0.0138], ["N", 0.668, 0.1667, 0.0128], ["N", 0.8338, 0.4962, 0.0137], ["N", 0.0049, 0.8325, 0.0139], ["N", 0.0017, 0.3326, 0.0147], ["Ga", 0.167, 0.6669, 0.0544], ["Ga", 0.3354, 0.0005, 0.0536], ["Ga", 0.1662, 0.1631, 0.0552], ["Ga", 0.3361, 0.5025, 0.0549], ["Ga", 0.4978, 0.8315, 0.0564], ["Ga", 0.4999, 0.3333, 0.0538], ["Ga", 0.6676, 0.6682, 0.0544], ["Ga", 0.8334, 0.9999, 0.0549], ["Ga", 0.6664, 0.167, 0.0544], ["Ga", 0.8333, 0.4992, 0.0547], ["Ga", 0.0008, 0.833, 0.0547], ["Ga", 0.9985, 0.3335, 0.0558], ["N", 0.0, 0.5, 0.0684], ["N", 0.1667, 0.8333, 0.0684], ["N", 0.0, 0.0, 0.0684], ["N", 0.1667, 0.3333, 0.0684], ["N", 0.3333, 0.6667, 0.0684], ["N", 0.3333, 0.1667, 0.0684], ["N", 0.5, 0.5, 0.0684], ["N", 0.6667, 0.8333, 0.0684], ["N", 0.5, 0.0, 0.0684], ["N", 0.6667, 0.3333, 0.0684], ["N", 0.8333, 0.6667, 0.0684], ["N", 0.8333, 0.1667, 0.0684], ["Ga", 0.0, 0.5, 0.1098], ["Ga", 0.1667, 0.8333, 0.1098], ["Ga", 0.0, 0.0, 0.1098], ["Ga", 0.1667, 0.3333, 0.1098], ["Ga", 0.3333, 0.6667, 0.1098], ["Ga", 0.3333, 0.1667, 0.1098], ["Ga", 0.5, 0.5, 0.1098], ["Ga", 0.6667, 0.8333, 0.1098], ["Ga", 0.5, 0.0, 0.1098], ["Ga", 0.6667, 0.3333, 0.1098], ["Ga", 0.8333, 0.6667, 0.1098], ["Ga", 0.8333, 0.1667, 0.1098], ["N", 0.1667, 0.6667, 0.1234], ["N", 0.3333, 1.0, 0.1234], ["N", 0.1667, 0.1667, 0.1234], ["N", 0.3333, 0.5, 0.1234], ["N", 0.5, 0.8333, 0.1234], ["N", 0.5, 0.3333, 0.1234], ["N", 0.6667, 0.6667, 0.1234], ["N", 0.8333, 1.0, 0.1234], ["N", 0.6667, 0.1667, 0.1234], ["N", 0.8333, 0.5, 0.1234], ["N", 0.0, 0.8333, 0.1234], ["N", 1.0, 0.3333, 0.1234], ["Ga", 0.1667, 0.6667, 0.1647], ["Ga", 0.3333, 1.0, 0.1647], ["Ga", 0.1667, 0.1667, 0.1647], ["Ga", 0.3333, 0.5, 0.1647], ["Ga", 0.5, 0.8333, 0.1647], ["Ga", 0.5, 0.3333, 0.1647], ["Ga", 0.6667, 0.6667, 0.1647], ["Ga", 0.8333, 1.0, 0.1647], ["Ga", 0.6667, 0.1667, 0.1647], ["Ga", 0.8333, 0.5, 0.1647], ["Ga", 0.0, 0.8333, 0.1647], ["Ga", 1.0, 0.3333, 0.1647], ["N", 0.0, 0.5, 0.1783], ["N", 0.1667, 0.8333, 0.1783], ["N", 0.0, 0.0, 0.1783], ["N", 0.1667, 0.3333, 0.1783], ["N", 0.3333, 0.6667, 0.1783], ["N", 0.3333, 0.1667, 0.1783], ["N", 0.5, 0.5, 0.1783], ["N", 0.6667, 0.8333, 0.1783], ["N", 0.5, 0.0, 0.1783], ["N", 0.6667, 0.3333, 0.1783], ["N", 0.8333, 0.6667, 0.1783], ["N", 0.8333, 0.1667, 0.1783], ["Ga", 0.0, 0.5, 0.2196], ["Ga", 0.1667, 0.8333, 0.2196], ["Ga", 0.0, 0.0, 0.2196], ["Ga", 0.1667, 0.3333, 0.2196], ["Ga", 0.3333, 0.6667, 0.2196], ["Ga", 0.3333, 0.1667, 0.2196], ["Ga", 0.5, 0.5, 0.2196], ["Ga", 0.6667, 0.8333, 0.2196], ["Ga", 0.5, 0.0, 0.2196], ["Ga", 0.6667, 0.3333, 0.2196], ["Ga", 0.8333, 0.6667, 0.2196], ["Ga", 0.8333, 0.1667, 0.2196], ["N", 0.1667, 0.6667, 0.2332], ["N", 0.3333, 1.0, 0.2332], ["N", 0.1667, 0.1667, 0.2332], ["N", 0.3333, 0.5, 0.2332], ["N", 0.5, 0.8333, 0.2332], ["N", 0.5, 0.3333, 0.2332], ["N", 0.6667, 0.6667, 0.2332], ["N", 0.8333, 1.0, 0.2332], ["N", 0.6667, 0.1667, 0.2332], ["N", 0.8333, 0.5, 0.2332], ["N", 0.0, 0.8333, 0.2332], ["N", 1.0, 0.3333, 0.2332], ["H", 0.3333, 1.0, 0.2547], ["H", 0.1667, 0.1667, 0.2547], ["H", 0.3333, 0.5, 0.2547], ["H", 0.5, 0.8333, 0.2547], ["H", 0.6667, 0.6667, 0.2547], ["H", 0.6667, 0.1667, 0.2547], ["H", 0.8333, 0.5, 0.2547], ["H", 0.0, 0.8333, 0.2547], ["H", 1.0, 0.3333, 0.2547], ["O", 0.0871, 0.9773, 0.9093], ["O", 0.1466, 0.8286, 0.6319], ["O", 0.8707, 0.0226, 0.8895], ["O", 0.2847, 0.591, 0.9018], ["O", 0.916, 0.7678, 0.6816], ["Zr", 0.6468, 0.974, 0.7084], ["O", 0.3558, 0.3261, 0.8004], ["O", 0.5298, 0.2174, 0.6957], ["O", 0.3634, 0.8244, 0.8619], ["Zr", 0.074, 0.3754, 0.8215], ["Zr", 0.8386, 0.3368, 0.9398], ["Zr", 0.0248, 0.2491, 0.7142], ["O", 0.6363, 0.1097, 0.7929], ["O", 0.7955, 0.1244, 0.8432], ["Zr", 0.1778, 0.5391, 0.7542], ["O", 0.8828, 0.6732, 0.8613], ["Zr", 0.7503, 0.6337, 0.8258], ["La", 0.8778, 0.5634, 0.723], ["Zr", 0.508, 0.2137, 0.735], ["O", 0.2418, 0.3605, 0.6868], ["O", 0.1767, 0.3513, 0.7446], ["Zr", 0.2651, 0.1539, 0.9191], ["O", 0.5317, 0.1511, 0.8453], ["O", 0.7957, 0.8477, 0.844], ["O", 0.9964, 0.3542, 0.6815], ["O", 0.097, 0.6727, 0.7466], ["O", 0.5924, 0.0763, 0.7414], ["Zr", 0.1843, 0.4767, 0.9334], ["O", 0.5381, 0.44, 0.9044], ["Zr", 0.188, 0.8832, 0.7683], ["O", 0.8373, 0.1188, 0.7322], ["O", 0.0815, 0.0982, 0.7344], ["O", 0.003, 0.0433, 0.6311], ["O", 0.5561, 0.5813, 0.8392], ["O", 0.6181, 0.8389, 0.7437], ["Zr", 0.9913, 0.6786, 0.6534], ["O", 0.0698, 0.994, 0.8472], ["O", 0.0746, 0.719, 0.9075], ["O", 0.402, 0.3258, 0.7387], ["O", 0.8241, 0.3499, 0.8634], ["O", 0.7184, 0.4426, 0.8205], ["O", 0.8337, 0.4892, 0.6786], ["Zr", 0.684, 0.5497, 0.9332], ["O", 0.3399, 0.0887, 0.7632], ["Zr", 0.6752, 0.6739, 0.659], ["La", 0.7561, 0.9646, 0.9345], ["Zr", 0.5432, 0.9138, 0.7752], ["O", 0.7339, 0.124, 0.6781], ["O", 0.7089, 0.8388, 0.6305], ["O", 0.3023, 0.6406, 0.6343], ["O", 0.7759, 0.9515, 0.7882], ["O", 0.2247, 0.3261, 0.9213], ["Zr", 0.7608, 0.7919, 0.7641], ["O", 0.5301, 0.5462, 0.634], ["O", 0.8917, 0.7918, 0.7978], ["O", 0.4692, 0.7777, 0.809], ["Zr", 0.0403, 0.9477, 0.7049], ["Zr", 0.2228, 0.2076, 0.7668], ["O", 0.0, 0.4032, 0.9079], ["O", 0.745, 0.1746, 0.9108], ["O", 0.2813, 0.5966, 0.7119], ["O", 0.7099, 0.867, 0.6834], ["Zr", 0.9277, 0.8749, 0.8779], ["O", 0.2911, 0.5167, 0.8315], ["O", 0.659, 0.3001, 0.6326], ["O", 0.5665, 0.5769, 0.6968], ["Zr", 0.7199, 0.2617, 0.8257], ["Zr", 0.793, 0.2365, 0.7602], ["La", 0.5788, 0.256, 0.8903], ["Zr", 0.9006, 0.2178, 0.8796], ["O", 0.179, 0.843, 0.9607], ["O", 0.8109, 0.7528, 0.9146], ["O", 0.3011, 0.1713, 0.9599], ["O", 0.5515, 0.5455, 0.9612], ["O", 0.8475, 0.1883, 0.6291], ["O", 0.637, 0.6157, 0.7849], ["O", 0.4492, 0.9092, 0.6941], ["Zr", 0.0115, 0.8155, 0.9402], ["O", 0.5999, 0.9302, 0.9711], ["O", 0.1582, 0.5509, 0.7943], ["O", 0.2036, 0.0545, 0.6788], ["O", 0.567, 0.8677, 0.9029], ["O", 0.6814, 0.3526, 0.9596], ["O", 0.9728, 0.3926, 0.7394], ["Zr", 0.9503, 0.993, 0.8132], ["O", 0.8917, 0.3266, 0.7981], ["O", 0.9558, 0.9483, 0.9614], ["O", 0.9003, 0.7927, 0.7377], ["O", 0.2415, 0.8592, 0.808], ["La", 0.349, 0.8303, 0.9155], ["O", 0.9933, 0.4966, 0.6342], ["Zr", 0.3919, 0.4831, 0.7184], ["O", 0.3336, 0.2212, 0.8753], ["La", 0.3064, 0.1028, 0.8321], ["O", 0.7062, 0.3536, 0.7483], ["O", 0.0868, 0.3051, 0.8599], ["O", 0.3855, 0.566, 0.761], ["La", 0.3559, 0.4477, 0.8761], ["O", 0.0184, 0.472, 0.9615], ["O", 0.1283, 0.6653, 0.6819], ["Zr", 0.2699, 0.7828, 0.7118], ["Zr", 0.9622, 0.559, 0.8811], ["O", 0.3956, 0.0723, 0.9137], ["O", 0.5227, 0.9863, 0.6302], ["O", 0.3107, 0.6392, 0.9595], ["Zr", 0.1809, 0.5047, 0.6617], ["O", 0.8595, 0.652, 0.9626], ["O", 0.3507, 0.8301, 0.7558], ["O", 0.0825, 0.5652, 0.8476], ["O", 0.8561, 0.1844, 0.9617], ["La", 0.6104, 0.8958, 0.8559], ["Zr", 0.1759, 0.19, 0.6547], ["Zr", 0.4371, 0.5358, 0.8014], ["O", 0.8192, 0.6547, 0.6314], ["La", 0.4249, 0.0716, 0.657], ["O", 0.1636, 0.3499, 0.6328], ["Zr", 0.8108, 0.3187, 0.6577], ["Zr", 0.2658, 0.7106, 0.8292], ["O", 0.1233, 0.0167, 0.7892], ["Zr", 0.8214, 0.0218, 0.6519], ["O", 0.1878, 0.9057, 0.7225], ["O", 0.0689, 0.2105, 0.8004], ["O", 0.7963, 0.466, 0.9116], ["O", 0.322, 0.1878, 0.6304], ["O", 0.9848, 0.0921, 0.6829]]}, "definitions": "The barrier for holes is the channel's valence edge less the insulator's, and that for electrons is the insulator's conduction edge less the channel's. By our own rule, the glass's valence edge passes over one filled level for every 20 anions, which in oxides usually puts it 0.2 to 0.7 eV under the highest, and with nitrogen can put it further. Its conduction edge passes over up to as many empty levels that are spread over fewer than ten atoms.", "run_times": ["r²SCAN and HSE06 on the channel's crystal (4 atoms): 11 s on 16 vCPUs (Intel Xeon).", "melt, quench and vibrations of the glass with PET-MAD, 6 runs (87 atoms): 1,608 to 2,473 s each on 4 vCPUs (AMD EPYC).", "r²SCAN relaxation of the glass in the DFT code, 6 runs (87 atoms): 138 to 310 s each on 16 vCPUs (AMD EPYC, Intel Xeon).", "levels of the glass in the DFT code, once with HSE06 and twice with dielectric-dependent PBE0, 6 runs (87 atoms): 218 to 367 s each on 16 vCPUs (AMD EPYC, Intel Xeon).", "melt and quench of the insulator on the channel with PET-MAD, 10 runs (293 atoms): 1,177 to 1,541 s each on 16 vCPUs (AMD EPYC).", "r²SCAN relaxation of the stack in the DFT code, 10 runs (383 atoms): 497 to 1,915 s each on 16 vCPUs (Intel Xeon)."]}